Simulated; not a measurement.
{"formula": "FeGe4P4", "space_group": "P1", "property": "spin–orbit splittings at the band edges", "method": {"name": "r²SCAN with spin–orbit coupling", "program": "dft", "known_error": "In our tests on 11 semiconductors with no atom heavier than tellurium, r²SCAN's split-off energies were typically 5% under the measured ones (in Carrier and Wei, arXiv:cond-mat/0403409), while its gaps are usually too narrow, and its spin splittings have had only one test against measurement (Sakano et al., arXiv:1205.3005)."}, "notes": ["The bands, and so the gap, were made self-consistent with spin–orbit coupling, with no atom moved.", "Coordinates of k are in the reciprocal axes of the conventional cell.", "The remaining notes are on the crystal's structure and ground state.", "r²SCAN puts the magnetic metals Cr, Fe and Co too low in energy beside many of their compounds, so one that has been made can seem unstable, most of all where that element is among its competing phases."], "structure": {"cell": {"a": 5.015, "b": 5.696, "c": 6.232, "alpha": 85.43, "beta": 68.57, "gamma": 70.45}, "sites": [["Fe", "1a", 0, 0, 0], ["Ge", "1a", 0.2385, 0.3273, 0.4275], ["Ge", "1a", 0.3456, 0.5839, 0.8851], ["Ge", "1a", 0.6757, 0.7654, 0.2153], ["Ge", "1a", 0.8419, 0.963, 0.6921], ["P", "1a", 0.1503, 1.0018, 0.3008], ["P", "1a", 0.3185, 0.2039, 0.7722], ["P", "1a", 0.6429, 0.3807, 0.1135], ["P", "1a", 0.761, 0.6288, 0.5624]], "relaxed_in": "r²SCAN", "starting_structure": "a calculated one from the Alexandria database"}, "values": {"r²SCAN_gap_without_the_coupling_eV": 1.09, "r²SCAN_gap_with_the_coupling_eV": 1.08, "valence_top_at": "near k = (0.04, 0.08, 0.08)", "conduction_bottom_at": "zone-boundary point k = (0.5, 0, 0.5)", "valence_spin_splitting_meV": 8, "valence_spin_splitting_coefficient_α_eV_Å": "under 0.05", "conduction_spin_splitting_meV": 0, "conduction_spin_splitting_coefficient_α_eV_Å": 0.06}, "ground_state": {"method": "r²SCAN", "program": "dft", "energy_above_hull_meV_per_atom": 72, "magnetic_order": "none"}, "notes_on_the_results": {"notes": ["Without the coupling, neither edge is a threefold level that lies clear of the other bands, so no split-off energy is given.", "Spins at the valence edge: the band's two branches lie 8.1 meV apart. The edge lies 0.120 Å⁻¹ from Γ, where time reversal makes them meet, and 2.6 meV higher than the band there. Near Γ they have no splitting that is linear in k, or one with a coefficient under 0.05 eV Å. The fit gives about 0.046, which is too small to be resolved here.", "Spins at the conduction edge: the band's two branches lie within 1 meV of each other. Near the zone-boundary point k = (0.5, 0, 0.5) they part by 2αk, with a linear coefficient α of 0.06 eV Å roughly along [1 1 0], under 0.05 roughly along [1 −1 0], and next to nothing at right angles to both. The spins mix Rashba's pattern with a radial one. Their component along any one axis makes up at most 84% of their squared length, with each direction of k weighted by its splitting squared. Rashba's pattern makes up 49% of the spins' squared length, with the same weights.", "The remaining notes are on the crystal's structure and ground state.", "At its size, the gap in r²SCAN is typically 20 to 40% too narrow, by our tests, and can be under half the real one."]}, "run_times": {"this_property": ["r²SCAN+SOC single point with band energies (9 atoms, 75 k-points, with a search for the band edges over many further k-points): 30 s on 16 vCPUs (AMD EPYC)."]}}